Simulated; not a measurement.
{"conductor": "NbSi2 (C40)", "space_group": "P6_222 (180)", "shape": "a free-standing (0001) film", "atoms_in_the_bare_cut's_repeat": "Nb4Si8", "nominal_thickness_nm_at_r²SCAN's_lattice": 0.88, "series": ["The (0001) films of NbSi2 (C40)"], "about": "The ballistic conductance counts the channels that are open along the current, with the atoms at rest. It's the most that this perfect periodic structure could pass, with ideal contacts, and isn't a resistivity: a real line conducts far less once it's longer than a mean free path, and roughness can scatter its surface's states most.", "method": "Plane-wave PAW DFT in VASP, in r²SCAN, PBEsol, RPBE and PBEsol+SOC, at 450 eV, with the datasets Si and Nb_pv, about 15 Å of vacuum and no dipole correction. The structure is r²SCAN's, and in PBEsol and RPBE it's scaled evenly to that method's own bulk volume, without being relaxed again. PBEsol+SOC adds spin–orbit coupling to PBEsol's converged potential, without further self-consistency. The self-consistent run, which gives the work function, has a Gaussian smearing of 0.06 eV, and k-points that span 60 Å or more. In its fixed potential we took the bands and their slopes at 759 k-points in r²SCAN, on a mesh that is 2 times as fine near the Fermi level. Our own script then continued each level linearly across its cell of that mesh, found the chemical potential at 300 K, and averaged the number of open channels over the electrons' energies. The bulk's values are calculated likewise, along the same direction. The nominal thickness is that of a layer that holds the conductor's atoms at the bulk's mean volume for an atom. The excess energy is at 0 K, over as much of the bulk crystal as its atoms make. 1 fΩ m² is 10⁻¹⁵ Ω m², and one quantum is 77.5 µS.", "structure_found_by": "It's a flat cut through the crystal. It keeps r²SCAN's bulk lattice along its plane, in the shortest repeat. PBEsol relaxed all its atoms, both as cut and from a shaken start with no symmetry. The shaken one ended no lower, to within 5 meV, so r²SCAN then relaxed the other. Longer repeats and other packings weren't searched, so it needn't be the lowest form, and a real film might reconstruct or break up. r²SCAN's relaxation has 0.1 eV of smearing, and k-points that span 40 Å or more. With those it also tried a start with parallel moments and one with mixed signs. No moment of 0.1 μB stayed that lowers the cell by 3 meV, so the final runs start with no spin.", "tests": "Our sums gave free electrons' exact conductance within 1% in one, two and three dimensions, but they can miscount at a node or a small gap, usually upwards, unless the mesh there is very fine. Several metals' bulk conductances are within about 1% of those that a second code, our DFT code, gave by another method, and CoSi's and CuAl2's within 3%. A finer mesh moved most tested bulks' by at most about 1%. In seven films, of Cu, Ru, Mo, NiAl, MoP, CoSi and NbAs, a cutoff of 600 eV, 5 Å more vacuum, denser k-points or a finer mesh for the bands moved r²SCAN's conductance by at most 1.1%, its excess energy by 0.4% and its work function by 0.03 eV (0.7%). ", "lab_check": "The conductance hasn't been checked against measurements. The work functions missed our check, on 24 clean faces of ten elements, in films of 1.5 nm or more, against Derry, Kern and Worth's recommended values (as arXiv:1902.07811 quotes them). On average r²SCAN's were 0.28 eV (5.9%) off, PBEsol's 0.20 eV (4.2%) and RPBE's 0.41 eV (8.7%), mostly too low, where our mark was 5%. Their changes between faces were 38 to 43% off, against a mark of 35%, though about 89% had the right sign.", "results": {"r²SCAN": {"ballistic_conductance_along": {"[11-20]": {"in_quanta_of_2e2_over_h_per_nm_of_width": 7.28, "per_area_of_the_cross_section_per_fOhm_m2": 0.642, "the_bulk's_per_fOhm_m2": 0.358, "over_the_bulk's": 1.79, "quanta_with_the_chemical_potential_shifted_by_eV": {"-0.2": 6.09, "-0.1": 7.11, "+0.1": 6.55, "+0.2": 5.66}, "conductivity_over_the_bulk's_if_all_states_had_one_lifetime": 1.56}, "[10-10]": {"in_quanta_of_2e2_over_h_per_nm_of_width": 7.1, "per_area_of_the_cross_section_per_fOhm_m2": 0.626, "the_bulk's_per_fOhm_m2": 0.344, "over_the_bulk's": 1.82, "quanta_with_the_chemical_potential_shifted_by_eV": {"-0.2": 5.84, "-0.1": 6.79, "+0.1": 6.56, "+0.2": 5.59}, "conductivity_over_the_bulk's_if_all_states_had_one_lifetime": 1.6}}, "density_of_states_at_the_chemical_potential_per_eV_and_atom_of_the_conductor": 0.745, "the_bulk's_density_of_states": 0.327, "work_function_eV": 3.99, "excess_energy_eV_per_atom": 0.49, "excess_energy_per_nominal_surface_J_m2": 2.36}, "PBEsol": {"lengths_scaled_by": 0.9958, "ballistic_conductance_along": {"[11-20]": {"in_quanta_of_2e2_over_h_per_nm_of_width": 7.24, "per_area_of_the_cross_section_per_fOhm_m2": 0.641, "the_bulk's_per_fOhm_m2": 0.36, "over_the_bulk's": 1.78, "quanta_with_the_chemical_potential_shifted_by_eV": {"-0.2": 6.16, "-0.1": 7.09, "+0.1": 6.72, "+0.2": 5.8}, "conductivity_over_the_bulk's_if_all_states_had_one_lifetime": 1.57}, "[10-10]": {"in_quanta_of_2e2_over_h_per_nm_of_width": 6.99, "per_area_of_the_cross_section_per_fOhm_m2": 0.619, "the_bulk's_per_fOhm_m2": 0.349, "over_the_bulk's": 1.77, "quanta_with_the_chemical_potential_shifted_by_eV": {"-0.2": 5.96, "-0.1": 6.78, "+0.1": 6.66, "+0.2": 5.64}, "conductivity_over_the_bulk's_if_all_states_had_one_lifetime": 1.6}}, "density_of_states_at_the_chemical_potential_per_eV_and_atom_of_the_conductor": 0.779, "the_bulk's_density_of_states": 0.353, "work_function_eV": 4.04, "excess_energy_eV_per_atom": 0.513, "excess_energy_per_nominal_surface_J_m2": 2.48}, "RPBE": {"lengths_scaled_by": 1.0076, "ballistic_conductance_along": {"[11-20]": {"in_quanta_of_2e2_over_h_per_nm_of_width": 7.17, "per_area_of_the_cross_section_per_fOhm_m2": 0.628, "the_bulk's_per_fOhm_m2": 0.354, "over_the_bulk's": 1.77, "quanta_with_the_chemical_potential_shifted_by_eV": {"-0.2": 6.42, "-0.1": 7.15, "+0.1": 6.74, "+0.2": 5.49}, "conductivity_over_the_bulk's_if_all_states_had_one_lifetime": 1.59}, "[10-10]": {"in_quanta_of_2e2_over_h_per_nm_of_width": 7.07, "per_area_of_the_cross_section_per_fOhm_m2": 0.619, "the_bulk's_per_fOhm_m2": 0.342, "over_the_bulk's": 1.81, "quanta_with_the_chemical_potential_shifted_by_eV": {"-0.2": 6.22, "-0.1": 6.96, "+0.1": 6.75, "+0.2": 5.48}, "conductivity_over_the_bulk's_if_all_states_had_one_lifetime": 1.65}}, "density_of_states_at_the_chemical_potential_per_eV_and_atom_of_the_conductor": 0.784, "the_bulk's_density_of_states": 0.365, "work_function_eV": 3.88, "excess_energy_eV_per_atom": 0.439, "excess_energy_per_nominal_surface_J_m2": 2.08}, "PBEsol+SOC": {"lengths_scaled_by": 0.9958, "ballistic_conductance_along": {"[11-20]": {"in_quanta_of_2e2_over_h_per_nm_of_width": 7.15, "per_area_of_the_cross_section_per_fOhm_m2": 0.634, "the_bulk's_per_fOhm_m2": 0.36, "over_the_bulk's": 1.76, "quanta_with_the_chemical_potential_shifted_by_eV": {"-0.2": 5.91, "-0.1": 6.99, "+0.1": 6.52, "+0.2": 5.67}, "conductivity_over_the_bulk's_if_all_states_had_one_lifetime": 1.53}, "[10-10]": {"in_quanta_of_2e2_over_h_per_nm_of_width": 6.91, "per_area_of_the_cross_section_per_fOhm_m2": 0.612, "the_bulk's_per_fOhm_m2": 0.349, "over_the_bulk's": 1.75, "quanta_with_the_chemical_potential_shifted_by_eV": {"-0.2": 5.7, "-0.1": 6.71, "+0.1": 6.43, "+0.2": 5.46}, "conductivity_over_the_bulk's_if_all_states_had_one_lifetime": 1.57}}, "density_of_states_at_the_chemical_potential_per_eV_and_atom_of_the_conductor": 0.782, "the_bulk's_density_of_states": 0.354}}, "agreement_on_the_conductance_per_area": {"[11-20]": {"range_across_methods_as_percent_of_their_mean": 2, "it_is": "above the bulk's in every method"}, "[10-10]": {"range_across_methods_as_percent_of_their_mean": 2, "it_is": "above the bulk's in every method"}}, "inside_the_film": {"about": "In r²SCAN.", "layers": 4, "spacings_of_the_top_layers_in_the_bulk_and_here_A": [[2.196, 2.191], [2.196, 2.206], [2.196, 2.191]]}, "structure_in_r²SCAN": {"repeat_A": [[4.8062, 0.0, 0.0], [2.4031, 4.1623, 0.0]], "currents'_directions": {"[11-20]": [1.0, 0.0, 0.0], "[10-10]": [0.866, -0.5, 0.0]}, "atoms_A": [["Si", 3.649, 3.455, 7.493], ["Si", 5.963, 4.87, 7.493], ["Nb", 1.202, 2.081, 7.531], ["Si", 3.522, 4.844, 9.667], ["Si", 6.09, 3.48, 9.667], ["Nb", 3.605, 2.081, 9.757], ["Si", 7.24, 5.472, 11.933], ["Si", 2.372, 2.852, 11.933], ["Nb", 4.806, 4.162, 11.843], ["Si", 3.639, 3.437, 14.107], ["Si", 5.974, 4.888, 14.107], ["Nb", 1.202, 2.081, 14.069]]}, "run_times": ["r²SCAN relaxation of a bulk crystal, in VASP, 2 runs (9 atoms): 94 to 308 s each on 16 vCPUs (AMD EPYC).", "r²SCAN bands of a bulk crystal, in VASP (9 atoms): 323 s on 32 vCPUs (AMD EPYC).", "PBEsol relaxation of a bulk crystal, in VASP, 2 runs (9 atoms): 70 to 167 s each on 16 vCPUs (AMD EPYC).", "PBEsol bands of a bulk crystal, in VASP (9 atoms): 148 s on 32 vCPUs (AMD EPYC).", "RPBE relaxation of a bulk crystal, in VASP, 2 runs (9 atoms): 39 to 211 s each on 16 vCPUs (AMD EPYC).", "RPBE bands of a bulk crystal, in VASP (9 atoms): 191 s on 32 vCPUs (Intel Xeon).", "PBEsol bands with spin–orbit coupling of a bulk crystal, in VASP (9 atoms): 907 s on 32 vCPUs (AMD EPYC).", "PBEsol relaxation of a film, in VASP, 2 runs (12 atoms): 428 to 525 s each on 16 vCPUs (AMD EPYC).", "r²SCAN relaxation of a film, in VASP (12 atoms): 828 s on 16 vCPUs (Intel Xeon).", "r²SCAN single point of a film, in VASP, 2 runs (12 atoms): 800 to 1,106 s each on 16 vCPUs (AMD EPYC, Intel Xeon).", "r²SCAN bands of a film, in VASP (12 atoms): 3,232 s on 16 vCPUs (AMD EPYC).", "r²SCAN single point of a bulk crystal, in VASP (9 atoms): 64 s on 16 vCPUs (AMD EPYC).", "PBEsol bands of a film, in VASP (12 atoms): 5,107 s on 16 vCPUs (AMD EPYC).", "PBEsol single point of a bulk crystal, in VASP (9 atoms): 87 s on 16 vCPUs (AMD EPYC).", "RPBE bands of a film, in VASP (12 atoms): 2,349 s on 16 vCPUs (AMD EPYC).", "RPBE single point of a bulk crystal, in VASP (9 atoms): 63 s on 16 vCPUs (AMD EPYC).", "PBEsol bands with spin–orbit coupling of a film, in VASP (12 atoms): 9,871 s on 16 vCPUs (AMD EPYC)."]}